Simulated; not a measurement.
{"formula": "Fr2CaH4", "space_group": "I4/mmm", "property": "spin–orbit splittings at the band edges", "method": {"name": "r²SCAN with spin–orbit coupling", "program": "dft", "known_error": "In our tests on 11 semiconductors with no atom heavier than tellurium, r²SCAN's split-off energies were typically 5% under the measured ones (in Carrier and Wei, arXiv:cond-mat/0403409), while its gaps are usually too narrow, and its spin splittings have had only one test against measurement (Sakano et al., arXiv:1205.3005)."}, "notes": ["The bands, and so the gap, were made self-consistent with spin–orbit coupling, with no atom moved.", "The crystal has an inversion, which with time reversal keeps every level twofold, so no band's spins are split.", "Coordinates of k are in the reciprocal axes of the conventional cell.", "The remaining notes are on the crystal's structure and ground state.", "Nearly all the compounds of Fr from which the hull is built are copies of like elements' compounds, so a missing competing phase is likelier than usual.", "The gap in r²SCAN is typically 20 to 30% too narrow, by our tests."], "structure": {"cell": {"a": 4.63, "c": 15.835}, "sites": [["Fr", "4e", 0, 0, 0.3508], ["Ca", "2a", 0, 0, 0], ["H", "4c", 0, 0.5, 0], ["H", "4e", 0, 0, 0.1448]], "relaxed_in": "r²SCAN", "starting_structure": "a guess, made by putting other elements into another crystal's structure, with its cell estimated from like compounds, by learned potentials and a fit to DFT's volumes"}, "values": {"r²SCAN_gap_without_the_coupling_eV": 3.13, "r²SCAN_gap_with_the_coupling_eV": 3.1, "valence_top_at": "zone-boundary point k = (0.5, 0, 0.5)", "conduction_bottom_at": "near k = (0.51, 0, 0)", "valence_spin_splitting_meV": 0, "valence_spin_splitting_coefficient_α_eV_Å": 0, "conduction_spin_splitting_meV": 0, "conduction_spin_splitting_coefficient_α_eV_Å": 0}, "ground_state": {"method": "r²SCAN", "program": "dft", "energy_above_hull_meV_per_atom": 0, "magnetic_order": "none"}, "notes_on_the_results": {"notes": ["Without the coupling, neither edge is a threefold level that lies clear of the other bands, so no split-off energy is given."]}, "run_times": {"this_property": ["r²SCAN+SOC single point with band energies (7 atoms, 75 k-points, with a search for the band edges over many further k-points): 35 s on 16 vCPUs (Intel Xeon)."]}}